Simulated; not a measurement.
{"series": "Loss of X from Ge(NMe2)3X as a radical, in the gas", "what_changes": "the ligand X", "about": "These values are gathered from the members' own records, and the series may have further members that aren't given here. A pair of members is compared in the methods that have both. The methods disagree on it if two put it in opposite orders, each by more than any stated margin, and it's otherwise too close to tell if one is within that margin. Signs are counted likewise. A percentage is null where the mean size is within the margin. Agreement between methods doesn't show that they're right.", "quantities": [{"quantity": "the reaction's enthalpy at 298 K, in kJ/mol", "methods_and_checks": ["Single points, in Gaussian bases, on PBE0-D3(BJ) structures, with shared vibrational and spin–orbit terms. CCSD(T) is in a triple-zeta basis, with MP2's correction to quadruple zeta. A member may never have been made. The check that follows covers only the members that are marked as within it. On 36 measured main-group bond enthalpies (nearly all to H, halogens or alkyls, and none of them to Ga or In), ωB97M-V is off by a mean of 10 kJ/mol (3.1%), and passes the marks that were set beforehand."], "members": [{"member": "GeH(NMe2)3 (X = H)", "note": "It's within the check.", "ωB97M-V": 335.5, "PBE0-D3(BJ)": 318.6, "r²SCAN-D4": 308.3, "ωB97M(2)": 338.5, "CCSD(T)": 341.4}, {"member": "GeMe(NMe2)3 (X = Me)", "note": "It's within the check.", "ωB97M-V": 321.5, "PBE0-D3(BJ)": 306.1, "r²SCAN-D4": 277.4, "ωB97M(2)": 325.8, "CCSD(T)": 323.7}, {"member": "GeCl(NMe2)3 (X = Cl)", "note": "It's within the check.", "ωB97M-V": 414.9, "PBE0-D3(BJ)": 404.0, "r²SCAN-D4": 391.8, "ωB97M(2)": 415.5, "CCSD(T)": 411.6}, {"member": "Ge(NH2)(NMe2)3 (X = NH2, amido)", "ωB97M-V": 359.7, "PBE0-D3(BJ)": 341.7, "r²SCAN-D4": 319.5, "ωB97M(2)": 365.9, "CCSD(T)": 363.7}, {"member": "Ge(NMe2)4 (X = NMe2, dimethylamido)", "ωB97M-V": 305.3, "PBE0-D3(BJ)": 283.3, "r²SCAN-D4": 257.6, "ωB97M(2)": 313.8, "CCSD(T)": 316.0}, {"member": "Ge(NMe2)3(OH) (X = OH, hydroxo)", "ωB97M-V": 428.3, "PBE0-D3(BJ)": 409.1, "r²SCAN-D4": 396.9, "ωB97M(2)": 435.3, "CCSD(T)": 435.3}, {"member": "Ge(NMe2)3(OiPr) (X = OiPr, isopropoxo)", "ωB97M-V": 383.8, "PBE0-D3(BJ)": 359.2, "r²SCAN-D4": 342.0, "ωB97M(2)": 392.7, "CCSD(T)": 397.6}], "agreement": {"margin": 4.0, "all methods": {"on_each_member's_sign": {"agree": 7, "disagree": 0}, "on_each_pair's_order": {"agree": 21, "disagree": 0}}, "PBE0-D3(BJ) against ωB97M-V": {"on_each_member's_sign": {"agree": 7, "disagree": 0}, "on_each_pair's_order": {"agree": 21, "disagree": 0}, "mean_difference": -18.1, "mean_absolute_difference_as_percent_of_the_mean_size": 5.0, "mean_absolute_difference_in_changes_between_members_as_percent_of_their_mean_size": 9.4}, "r²SCAN-D4 against ωB97M-V": {"on_each_member's_sign": {"agree": 7, "disagree": 0}, "on_each_pair's_order": {"agree": 21, "disagree": 0}, "mean_difference": -36.5, "mean_absolute_difference_as_percent_of_the_mean_size": 10.0, "mean_absolute_difference_in_changes_between_members_as_percent_of_their_mean_size": 19.5}, "ωB97M(2) against ωB97M-V": {"on_each_member's_sign": {"agree": 7, "disagree": 0}, "on_each_pair's_order": {"agree": 21, "disagree": 0}, "mean_difference": 5.5, "mean_absolute_difference_as_percent_of_the_mean_size": 1.5, "mean_absolute_difference_in_changes_between_members_as_percent_of_their_mean_size": 6.4}, "CCSD(T) against ωB97M-V": {"on_each_member's_sign": {"agree": 7, "disagree": 0}, "on_each_pair's_order": {"agree": 21, "disagree": 0}, "mean_difference": 5.76, "mean_absolute_difference_as_percent_of_the_mean_size": 1.8, "mean_absolute_difference_in_changes_between_members_as_percent_of_their_mean_size": 11.8}}}, {"quantity": "the length of the bond that breaks, in Å", "methods_and_checks": ["Relaxed in PBE0-D3(BJ), in the DFT code. On 33 measured gas-phase bond lengths, PBE0-D3(BJ) is off by a mean of 0.009 Å (0.5%), and passes the marks that were set beforehand."], "members": [{"member": "GeH(NMe2)3 (X = H)", "PBE0-D3(BJ)": 1.536}, {"member": "GeMe(NMe2)3 (X = Me)", "PBE0-D3(BJ)": 1.941}, {"member": "GeCl(NMe2)3 (X = Cl)", "PBE0-D3(BJ)": 2.191}, {"member": "Ge(NH2)(NMe2)3 (X = NH2, amido)", "PBE0-D3(BJ)": 1.834}, {"member": "Ge(NMe2)4 (X = NMe2, dimethylamido)", "PBE0-D3(BJ)": 1.831}, {"member": "Ge(NMe2)3(OH) (X = OH, hydroxo)", "PBE0-D3(BJ)": 1.78}, {"member": "Ge(NMe2)3(OiPr) (X = OiPr, isopropoxo)", "PBE0-D3(BJ)": 1.774}]}]}